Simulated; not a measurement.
{"formula": "Rb2Na2ZrTe4", "space_group": "C222", "property": "effective masses", "method": {"name": "r²SCAN+rVV10 without spin–orbit coupling or phonons, as the bare bands' conductivity masses, averaged over each edge's carriers at 300 K", "program": "The DFT code and BoltzTraP2 26.3.1", "known_error": "In our tests against HSE06 with spin–orbit coupling, r²SCAN's mean masses were 8% off for the electrons of 12 semiconductors and 13% off for the holes of nine, which were mostly too light."}, "notes": ["A carrier's mass is the harmonic mean over directions.", "The distance to the next band is the least at one k-point, among the states within 0.1 eV of the edge.", "Spin–orbit coupling on its heavy atoms can change the masses markedly.", "Coordinates of k are in the reciprocal axes of the conventional cell.", "The remaining notes are on the crystal's structure and ground state.", "The gap in r²SCAN+rVV10 is typically 20 to 30% too narrow, by our tests."], "structure": {"cell": {"a": 7.065, "b": 14.867, "c": 7.008}, "sites": [["Rb", "4k", 0.25, 0.25, 0.2534], ["Na", "2a", 0, 0, 0], ["Na", "2c", 0.5, 0, 0.5], ["Zr", "2b", 0, 0.5, 0], ["Te", "8l", 0.2193, 0.3868, 0.78]], "relaxed_in": "r²SCAN+rVV10", "starting_structure": "a calculated one, made by putting other elements into a structure from the Materials Project or the Crystallography Open Database and relaxing it with the learned potential PET-OMat"}, "values": {"electron_mass_mₑ": 1.9, "electron_masses_by_direction_mₑ": {"along a": 1.3, "along b": 2.0, "along c": 3.5}, "electron_density_of_states_mass_mₑ": 2.1, "effective_density_of_conduction_states_at_300_K_per_cm3": 7.7e+19, "conduction_bottom_at": "zone-boundary point k = (0, 0, 0.5)", "distance_to_the_next_conduction_band_eV": 0.06, "hole_mass_mₑ": 0.95, "hole_masses_by_direction_mₑ": {"along b": 0.66, "along a": 1.1, "along c": 1.4}, "hole_density_of_states_mass_mₑ": 0.95, "effective_density_of_valence_states_at_300_K_per_cm3": 2.3e+19, "valence_top_at": "zone-boundary point k = (0, 0, 0.5)", "distance_to_the_next_valence_band_eV": 0.67}, "ground_state": {"method": "r²SCAN+rVV10", "program": "dft", "energy_above_hull_meV_per_atom": 60, "magnetic_order": "none"}, "run_times": {"this_property": ["r²SCAN+rVV10 single point with band energies (9 atoms, 36 k-points, bands at 36 k-points): 37 s on 4 vCPUs (Intel Xeon).", "r²SCAN+rVV10 single point with band energies, 4 runs (9 atoms, 36 k-points): from 19 s (bands at 194 k-points) to 36 s (bands at 320 k-points) on 16 vCPUs, summing to 95 s.", "BoltzTraP2, band interpolation and Boltzmann transport (9 atoms, 5 bands, 331 irreducible k-points): 3 s on 4 vCPUs (AMD EPYC).", "Together these used 28 vCPU-minutes."]}}